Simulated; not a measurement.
{"series": "Mn through openings in monolayer 1H-WS₂", "what_changes": "the opening", "about": "These values are gathered from the members' own records, and the series may have further members that aren't given here. A pair of members is compared in the methods that have both. The methods disagree on it if two put it in opposite orders, each by more than any stated margin, and it's otherwise too close to tell if one is within that margin. Signs are counted likewise. A percentage is null where the mean size is within the margin. Agreement between methods doesn't show that they're right.", "quantities": [{"quantity": "the barrier for one neutral atom to pass through, from where it lands on the upper face (0 where it falls into the opening; a low one can hide a deep trap, as it leaves out the energy to get away), in eV", "methods_and_checks": ["Plane-wave PAW DFT in our DFT code, on a neutral, free-standing sheet. r²SCAN+rVV10 (in TaS₂ and NbS₂, rev-vdW-DF2) relaxed the minima and paths, which the learned potential PET-MAD-S 1.6 proposed, and the other functionals are single points at its structures. The barriers are unchecked, as we found no measured one for a metal's passage through a known opening. Against related measurements, mostly on supported sheets or bulk crystals, r²SCAN+rVV10 missed two of our marks. Taking a top under the free atom's energy plus 0.3 eV as passable, it gave 4 of 5 reported outcomes (3 of them inferred with DFT's help), but not the only one that was blocked, Au at bilayer silica. For K on graphene it gave a binding 46% (0.46 eV) stronger, and a height just over 7% lower, than those on graphite, against marks of 25% and 7%. It met our marks on 6 bond lengths in graphene's holes (1.2% off on average; 4 are EXAFS fits of N-doped carbon powders) and on adatoms' sites and magnetism (5 of 6 right, but not Co's site). The search can miss a lower path or minimum. A second one, with other random starts and twice the effort, moved 5 of 58 random cases' barriers by over 0.1 eV: one down by 0.4 eV (53%), and four up by 8 to 14%. Another learned potential led DFT to a barrier over 0.1 eV lower in 2 of 27 (by 4 to 5%), and to such a deeper minimum in 1 of 28 (by 7% of its binding). Cells about twice as large moved 10 barriers by 0.05 eV on average (1.5% of their mean, but 45% of the smallest), and their binding energies by up to 7%, though the cases that depend most on the k-mesh weren't among them. In 4 cases VASP, on the same structures, differed by up to 0.02 eV in the barrier (at most 8%) and up to 0.13 eV in the binding energy (29% of that one)."], "members": [{"member": "O in place of one S of the upper face", "note": "In r²SCAN+rVV10 the cell's moment is 5 μB at the upper landing and 3 at the top, so the barrier assumes that the spin changes freely on the way.", "r²SCAN+rVV10": 3.76, "HSE06+rVV10": 4.42, "rev-vdW-DF2": 3.02, "RPBE": 3.49}, {"member": "no defect", "note": "In r²SCAN+rVV10 the cell's moment is 5 μB at the upper landing and 3 at the top, so the barrier assumes that the spin changes freely on the way.", "r²SCAN+rVV10": 2.71, "HSE06+rVV10": 3.36, "rev-vdW-DF2": 1.93, "RPBE": 2.49}, {"member": "one S vacancy in the upper face", "note": "In r²SCAN+rVV10 the cell's moment is 3 μB at the upper landing and 1 at the top, so the barrier assumes that the spin changes freely on the way.", "r²SCAN+rVV10": 5.47, "HSE06+rVV10": 6.33, "rev-vdW-DF2": 4.62, "RPBE": 5.0}, {"member": "one W vacancy", "note": "From above the atom relaxes as far as it does from below, so no barrier was found on the way in. What holds it back is the depth of its minimum. In r²SCAN+rVV10 the opening holds the atom 7.6 eV more tightly than the perfect sheet does, so getting away costs more than passing.", "r²SCAN+rVV10": 0.0}, {"member": "two S vacancies, one in each face and as close as they can be", "note": "In r²SCAN+rVV10 the cell's moment is 3 μB at the upper landing and 1 at the top, so the barrier assumes that the spin changes freely on the way.", "r²SCAN+rVV10": 4.16, "HSE06+rVV10": 4.85, "rev-vdW-DF2": 3.4, "RPBE": 3.91}, {"member": "two neighbouring S vacancies in the upper face", "note": "In r²SCAN+rVV10 the cell's moment is 3 μB at the upper landing and 1 at the top, so the barrier assumes that the spin changes freely on the way.", "r²SCAN+rVV10": 4.11, "HSE06+rVV10": 4.92, "rev-vdW-DF2": 3.35, "RPBE": 3.83}, {"member": "a vacancy of one W and three of its S neighbours (cut from the upper face)", "note": "From above the atom relaxes as far as it does from below, so no barrier was found on the way in. What holds it back is the depth of its minimum. From below, another drop stopped further out, at a height of -3.0 Å and 2.6 eV higher in r²SCAN+rVV10, and the hop in from there wasn't climbed. In r²SCAN+rVV10 the opening holds the atom 3.9 eV more tightly than the perfect sheet does, so getting away costs more than passing.", "r²SCAN+rVV10": 0.0}, {"member": "two neighbouring empty S columns", "note": "In r²SCAN+rVV10 the cell's moment is 3 μB at the upper landing and 1 at the top, so the barrier assumes that the spin changes freely on the way.", "r²SCAN+rVV10": 2.72, "HSE06+rVV10": 3.43, "rev-vdW-DF2": 2.08, "RPBE": 2.57}, {"member": "a vacancy of one W and all its six S neighbours", "note": "From above the atom relaxes as far as it does from below, so no barrier was found on the way in. What holds it back is the depth of its minimum. In r²SCAN+rVV10 the opening holds the atom 5.2 eV more tightly than the perfect sheet does, so getting away costs more than passing. ", "r²SCAN+rVV10": 0.0}], "agreement": {"margin": 0.1, "all methods": {"on_each_member's_sign": {"agree": 6, "disagree": 0}, "on_each_pair's_order": {"agree": 13, "disagree": 0, "too_close_to_tell": 2}}, "HSE06+rVV10 against r²SCAN+rVV10": {"on_each_member's_sign": {"agree": 6, "disagree": 0}, "on_each_pair's_order": {"agree": 13, "disagree": 0, "too_close_to_tell": 2}, "mean_difference": 0.73, "mean_absolute_difference_as_percent_of_the_mean_size": 19.1, "mean_absolute_difference_in_changes_between_members_as_percent_of_their_mean_size": 8.2}, "rev-vdW-DF2 against r²SCAN+rVV10": {"on_each_member's_sign": {"agree": 6, "disagree": 0}, "on_each_pair's_order": {"agree": 13, "disagree": 0, "too_close_to_tell": 2}, "mean_difference": -0.755, "mean_absolute_difference_as_percent_of_the_mean_size": 19.8, "mean_absolute_difference_in_changes_between_members_as_percent_of_their_mean_size": 6.3}, "RPBE against r²SCAN+rVV10": {"on_each_member's_sign": {"agree": 6, "disagree": 0}, "on_each_pair's_order": {"agree": 13, "disagree": 0, "too_close_to_tell": 2}, "mean_difference": -0.273, "mean_absolute_difference_as_percent_of_the_mean_size": 7.2, "mean_absolute_difference_in_changes_between_members_as_percent_of_their_mean_size": 9.7}}}, {"quantity": "the atom's binding energy in the deepest minimum that was found at the opening with the sheet's atoms in their places, from the free atom (positive where it binds), in eV", "methods_and_checks": ["Plane-wave PAW DFT in our DFT code, on a neutral, free-standing sheet. r²SCAN+rVV10 (in TaS₂ and NbS₂, rev-vdW-DF2) relaxed the minima and paths, which the learned potential PET-MAD-S 1.6 proposed, and the other functionals are single points at its structures. The barriers are unchecked, as we found no measured one for a metal's passage through a known opening. Against related measurements, mostly on supported sheets or bulk crystals, r²SCAN+rVV10 missed two of our marks. Taking a top under the free atom's energy plus 0.3 eV as passable, it gave 4 of 5 reported outcomes (3 of them inferred with DFT's help), but not the only one that was blocked, Au at bilayer silica. For K on graphene it gave a binding 46% (0.46 eV) stronger, and a height just over 7% lower, than those on graphite, against marks of 25% and 7%. It met our marks on 6 bond lengths in graphene's holes (1.2% off on average; 4 are EXAFS fits of N-doped carbon powders) and on adatoms' sites and magnetism (5 of 6 right, but not Co's site). The search can miss a lower path or minimum. A second one, with other random starts and twice the effort, moved 5 of 58 random cases' barriers by over 0.1 eV: one down by 0.4 eV (53%), and four up by 8 to 14%. Another learned potential led DFT to a barrier over 0.1 eV lower in 2 of 27 (by 4 to 5%), and to such a deeper minimum in 1 of 28 (by 7% of its binding). Cells about twice as large moved 10 barriers by 0.05 eV on average (1.5% of their mean, but 45% of the smallest), and their binding energies by up to 7%, though the cases that depend most on the k-mesh weren't among them. In 4 cases VASP, on the same structures, differed by up to 0.02 eV in the barrier (at most 8%) and up to 0.13 eV in the binding energy (29% of that one)."], "members": [{"member": "O in place of one S of the upper face", "r²SCAN+rVV10": 1.07, "HSE06+rVV10": 0.78, "rev-vdW-DF2": 0.89, "RPBE": 0.32}, {"member": "no defect", "r²SCAN+rVV10": 0.63, "HSE06+rVV10": 0.33, "rev-vdW-DF2": 0.44, "RPBE": -0.05}, {"member": "one S vacancy in the upper face", "r²SCAN+rVV10": 3.22, "HSE06+rVV10": 2.91, "rev-vdW-DF2": 3.19, "RPBE": 2.59}, {"member": "one W vacancy", "r²SCAN+rVV10": 8.21, "HSE06+rVV10": 7.44, "rev-vdW-DF2": 8.78, "RPBE": 7.85}, {"member": "two S vacancies, one in each face and as close as they can be", "r²SCAN+rVV10": 2.85, "HSE06+rVV10": 2.52, "rev-vdW-DF2": 2.87, "RPBE": 2.28}, {"member": "two neighbouring S vacancies in the upper face", "r²SCAN+rVV10": 3.25, "HSE06+rVV10": 2.91, "rev-vdW-DF2": 3.25, "RPBE": 2.66}, {"member": "a vacancy of one W and three of its S neighbours (cut from the upper face)", "r²SCAN+rVV10": 4.53, "HSE06+rVV10": 3.8, "rev-vdW-DF2": 4.88, "RPBE": 4.35}, {"member": "two neighbouring empty S columns", "r²SCAN+rVV10": 3.21, "HSE06+rVV10": 2.89, "rev-vdW-DF2": 3.21, "RPBE": 2.61}, {"member": "a vacancy of one W and all its six S neighbours", "r²SCAN+rVV10": 5.85, "HSE06+rVV10": 5.63, "rev-vdW-DF2": 5.66, "RPBE": 5.27}], "agreement": {"margin": 0.1, "all methods": {"on_each_member's_sign": {"agree": 8, "disagree": 0, "too_close_to_tell": 1}, "on_each_pair's_order": {"agree": 33, "disagree": 0, "too_close_to_tell": 3}}, "HSE06+rVV10 against r²SCAN+rVV10": {"on_each_member's_sign": {"agree": 9, "disagree": 0}, "on_each_pair's_order": {"agree": 33, "disagree": 0, "too_close_to_tell": 3}, "mean_difference": -0.401, "mean_absolute_difference_as_percent_of_the_mean_size": 11.0, "mean_absolute_difference_in_changes_between_members_as_percent_of_their_mean_size": 7.5}, "rev-vdW-DF2 against r²SCAN+rVV10": {"on_each_member's_sign": {"agree": 9, "disagree": 0}, "on_each_pair's_order": {"agree": 33, "disagree": 0, "too_close_to_tell": 3}, "mean_difference": 0.0389, "mean_absolute_difference_as_percent_of_the_mean_size": 4.7, "mean_absolute_difference_in_changes_between_members_as_percent_of_their_mean_size": 10.6}, "RPBE against r²SCAN+rVV10": {"on_each_member's_sign": {"agree": 8, "disagree": 0, "too_close_to_tell": 1}, "on_each_pair's_order": {"agree": 33, "disagree": 0, "too_close_to_tell": 3}, "mean_difference": -0.549, "mean_absolute_difference_as_percent_of_the_mean_size": 15.1, "mean_absolute_difference_in_changes_between_members_as_percent_of_their_mean_size": 7.0}}}]}